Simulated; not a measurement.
{"title": "SiHCl₃(g) → SiHCl₂* + Cl*, at two bonded surface atoms (bare Ge and bare Ge) on otherwise H-covered Si(110)", "sort": "dissociative adsorption", "process": "epitaxy on Si from the vapour, or its doping, pretreatment or contamination", "equation": "SiHCl₃(g) → SiHCl₂* + Cl*", "surface": "H-covered Si(110): unreconstructed. Each dangling bond bears H, except at the reacting site. The site is two bonded surface atoms (Ge and Ge), which are bare. What it costs to uncover a site isn't counted. In the equation, * marks a group on the surface.", "molecules": ["trichlorosilane"], "series": [{"series": "dissociative adsorption, as the site's atoms change (reaction: SiHCl₃(g) → SiHCl₂* + Cl*; crystal: Si; face: (110); cover of the other sites: H; site: two bonded surface atoms)", "what_changes": "the site's atoms", "here": "at two bonded surface atoms (bare Ge and bare Ge)"}, {"series": "dissociative adsorption, as the face changes (reaction: SiHCl₃(g) → SiHCl₂* + Cl*; crystal: Si; cover of the other sites: H; site's atoms: Ge and Ge)", "what_changes": "the face", "here": "(110), at two bonded surface atoms (bare Ge and bare Ge)"}, {"series": "dissociative adsorption, as the reaction changes (crystal: Si; face: (110); cover of the other sites: H; at two bonded surface atoms (bare Ge and bare Ge))", "what_changes": "the reaction", "here": "SiHCl₃(g) → SiHCl₂* + Cl*"}], "method": {"slab": "The slab has 5 atomic layers, and was built at the bulk's r²SCAN+rVV10 lattice constants. Its lowest layer is held, as is the underside's ending of H. The top's reconstruction and cover were chosen, and weren't tested against others. For this record DFT relaxed all but the 24 held atoms of the slab's 82 (Ge₂Si₅₈H₂₂), in a periodic cell of 11.53 by 10.87 Å at 90° (1.25 nm²) that is 27.5 Å high.", "dft": "Plane-wave PAW DFT in our DFT code, with a cutoff of 510 eV (around which the plane waves fade out), a 2×2 mesh of k-points shifted from Γ by 0.5 and 0.5 of a step, Gaussian smearing of 0.02 eV and a dipole correction. Each gas is one molecule in a box, at the same cutoff. Structures were converged on r²SCAN+rVV10's own forces, to 0.03 eV/Å unless a doubt says otherwise, by our optimiser, in which a learned potential only chooses the next point. Each energy is then a single point with a search for lower electronic states, magnetic ones included. The values in HSE06-D3(BJ), rev-vdW-DF2 and RPBE are such single points on r²SCAN+rVV10's structures, and not those methods' own minima or saddles. RPBE has no dispersion term, so can put a state that dispersion binds, as it does a large adsorbed molecule, far too high.", "search": "Paths were searched with the potential PET-MAD (PET-MAD-S 1.6, learned from r²SCAN without spin), with D3(BJ) added. From 2 choices of reacting atoms it relaxed 112 poses with the bonds half made, tried to climb from 17 of them to saddles, and drove the bonds from 10 other starts, and found 10 paths, repeats included. 3 of the lowest paths were then tried in DFT. The record gives one that runs downhill from the gas if there is one, and otherwise the lowest, preferring those without side reactions. Each saddle has a negative curvature in DFT, and was followed down on both sides. A lower path, or another reaction altogether, may exist. Any barrier between the gas and the path's start wasn't searched for in DFT.", "clusters": "A value “on a cluster” is the slab's in HSE06-D3(BJ), plus the named method's less HSE06-D3(BJ)'s on H13Cl3Ge2Si5, which is cut from each structure around the reacting atoms, with H on its 10 cut bonds. A gas is its own cluster. Those runs are our DFT code's, all-electron and scalar-relativistic, with the functionals in x2c-TZVPPall with added diffuse functions, and with no counterpoise correction. CCSD(T) is on restricted Hartree–Fock orbitals, with a frozen core and frozen natural orbitals, in x2c-TZVPPall, and MP2 adds the step to x2c-QZVPPall with diffuse functions, without extrapolating. Whatever the cluster leaves out, such as most of a molecule's binding by dispersion, stays the hybrid's. As a test of the cut, the change from r²SCAN+rVV10 to HSE06-D3(BJ) in the barrier differs by 0.01 eV between cluster and slab, or 1% of that value.", "zero_point_terms": "They are harmonic, from the vibrations of 13 atoms at and around the reacting bonds, with all the others held. Each is for r²SCAN+rVV10's own states, and needn't suit a method whose value is between others.", "warnings": "The optimiser's points go through the program's interface for dynamics, which can warn of a trajectory's energy whenever the search jumps to an unrelated structure. A real change of electronic state at a given structure shows against its single point, and is then listed as a doubt."}, "known_errors": ["This sort of step missed our check against measurements. Against 3 measured activation energies of hydrides' and HCl's sticking on Si(001) and Ge(001), with zero-point terms added and the lowest of our mechanisms for each, r²SCAN+rVV10 was off by 0.33 eV on average (98% of their mean size), and too low in each. On the same structures the error was 0.26 eV (77%) in HSE06-D3(BJ), 0.21 eV (62%) in rev-vdW-DF2, 0.19 eV (57%) in RPBE. An apparent activation energy of sticking is only a rough measure of the saddle's energy from the gas.", "In 94 random steps of this kind, a second search with two to four times the tries found a path more than 0.1 eV lower, or one with no barrier, in 6, where barriers averaged 1.0 eV. Six slower ones hadn't ended, and neither search can find a mechanism that wasn't among its routes.", "On our structures, mostly of non-metals, VASP's single points repeated 133 of r²SCAN+rVV10's barriers to 0.008 eV on average (1% of their mean size), and 159 reaction energies to 0.012 eV (1%). A finer k-mesh moved such values by under 0.01 eV on average (under 1%), and by 0.17 eV at most.", "Energies are electronic ones, extrapolated to no smearing, with no zero-point, thermal or entropy terms and no spin–orbit coupling. They hold for this slab and coverage, and the slab's size wasn't varied for this case."], "reacting_bonds": {"site_and_mechanism": "SiHCl₂ goes to a surface Ge atom and Cl to the other", "bonds_to_form": ["Si83–Ge5", "Cl84–Ge2"], "bonds_to_break": ["Si83–Cl84"]}, "outcome": "One saddle was found on the path.", "values": [{"quantity": "barrier", "definition": "The energy of the saddle less that of the path's start.", "eV": {"r²SCAN+rVV10": 0.42, "CCSD(T) on a cluster": 0.52, "HSE06-D3(BJ)": 0.44, "rev-vdW-DF2": 0.47, "RPBE": 0.65, "ωB97M-V on a cluster": 0.5}, "agreement": "The slab's 3 methods with dispersion span 0.05 eV, or 12% of r²SCAN+rVV10's value.", "zero_point_term_to_add_eV": {"r²SCAN+rVV10": -0.01}}, {"quantity": "saddle's energy from the gas", "definition": "The energy of the saddle less that of the reactants apart. It's negative where the saddle lies below the gas's level.", "eV": {"r²SCAN+rVV10": 0.05, "CCSD(T) on a cluster": 0.08, "HSE06-D3(BJ)": -0.08, "rev-vdW-DF2": 0.12, "RPBE": 0.88, "ωB97M-V on a cluster": 0.01}, "agreement": "The slab's 3 methods with dispersion disagree on the sign, and span 0.20 eV. RPBE, without dispersion, has the same sign as r²SCAN+rVV10.", "zero_point_term_to_add_eV": {"r²SCAN+rVV10": 0.0}}, {"quantity": "reverse barrier", "definition": "The energy of the saddle less that of the path's end.", "eV": {"r²SCAN+rVV10": 1.67, "CCSD(T) on a cluster": 1.85, "HSE06-D3(BJ)": 1.77, "rev-vdW-DF2": 1.5, "RPBE": 1.33, "ωB97M-V on a cluster": 1.79}, "agreement": "The slab's 3 methods with dispersion span 0.27 eV, or 16% of r²SCAN+rVV10's value.", "zero_point_term_to_add_eV": {"r²SCAN+rVV10": -0.03}}, {"quantity": "largest rise", "definition": "Each method's own largest rise from one state to a later one, between the reactants and the products, among the states that it calculated. In r²SCAN+rVV10 it's from the path's start to the saddle.", "eV": {"r²SCAN+rVV10": 0.42, "CCSD(T) on a cluster": 0.52, "HSE06-D3(BJ)": 0.44, "rev-vdW-DF2": 0.47, "RPBE": 0.88, "ωB97M-V on a cluster": 0.5}, "agreement": "The slab's 3 methods with dispersion span 0.05 eV, or 12% of r²SCAN+rVV10's value.", "zero_point_term_to_add_eV": {"r²SCAN+rVV10": -0.01}}, {"quantity": "adsorption energy", "definition": "The energy of the path's start less that of the reactants apart. It's negative where the gas binds, before it reacts. Only places near the reacting sites were searched.", "eV": {"r²SCAN+rVV10": -0.37, "CCSD(T) on a cluster": -0.44, "HSE06-D3(BJ)": -0.52, "rev-vdW-DF2": -0.35, "RPBE": 0.23, "ωB97M-V on a cluster": -0.49}, "agreement": "The slab's 3 methods with dispersion agree on the sign, and span 0.17 eV, or 46% of r²SCAN+rVV10's value. RPBE, without dispersion, has the opposite sign to r²SCAN+rVV10.", "zero_point_term_to_add_eV": {"r²SCAN+rVV10": 0.01}}, {"quantity": "reaction energy", "definition": "The energy of the path's end less that of the reactants apart. It's negative where the step releases energy. The product is the minimum in which this path ends, and may not be the lowest.", "eV": {"r²SCAN+rVV10": -1.63, "CCSD(T) on a cluster": -1.77, "HSE06-D3(BJ)": -1.86, "rev-vdW-DF2": -1.38, "RPBE": -0.45, "ωB97M-V on a cluster": -1.78}, "agreement": "The slab's 3 methods with dispersion agree on the sign, and span 0.48 eV, or 29% of r²SCAN+rVV10's value. RPBE, without dispersion, has the same sign as r²SCAN+rVV10.", "zero_point_term_to_add_eV": {"r²SCAN+rVV10": 0.03}}], "rate_constants": {"about": "log₁₀ of rates in s⁻¹ over one saddle at one site, by harmonic transition-state theory. Each takes its method's energies, and r²SCAN+rVV10's quantum vibrations of the atoms that the zero-point terms cover, with those under 50 cm⁻¹ raised to that. The spread is that of the methods with dispersion. It isn't the whole error, since tunnelling, other paths, anharmonic motion and the other atoms' entropy are left out. None is given where a barrier is too low for the theory, or from a molecule that the method binds by under 3kT. They haven't been checked against measurements, and aren't rates of growth or etching.", "tables": [{"of": "From the gas over the saddle. It's for a free site and an ideal gas at 1 Torr, and holds while adsorbed molecules mostly desorb again. None is given where they would mostly fill the site.", "rates": [{"celsius": 400, "log10_per_second": {"r²SCAN+rVV10": -0.1, "CCSD(T) on a cluster": -0.3, "HSE06-D3(BJ)": 0.9, "rev-vdW-DF2": -0.6, "RPBE": -6.4, "ωB97M-V on a cluster": 0.2}, "spread_in_decades": 1.5}, {"celsius": 600, "log10_per_second": {"r²SCAN+rVV10": 0.2, "CCSD(T) on a cluster": 0.0, "HSE06-D3(BJ)": 0.9, "rev-vdW-DF2": -0.2, "RPBE": -4.7, "ωB97M-V on a cluster": 0.4}, "spread_in_decades": 1.1}, {"celsius": 800, "log10_per_second": {"r²SCAN+rVV10": 0.4, "CCSD(T) on a cluster": 0.3, "HSE06-D3(BJ)": 1.0, "rev-vdW-DF2": 0.1, "RPBE": -3.5, "ωB97M-V on a cluster": 0.6}, "spread_in_decades": 0.9}, {"celsius": 1000, "log10_per_second": {"r²SCAN+rVV10": 0.6, "CCSD(T) on a cluster": 0.5, "HSE06-D3(BJ)": 1.1, "rev-vdW-DF2": 0.3, "RPBE": -2.7, "ωB97M-V on a cluster": 0.7}, "spread_in_decades": 0.8}]}, {"of": "From the path's start over the saddle. The molecule can desorb instead, so this doesn't rank gases by how readily they react.", "rates": [{"celsius": 400, "log10_per_second": {"r²SCAN+rVV10": 8.5, "CCSD(T) on a cluster": 7.8, "HSE06-D3(BJ)": 8.4, "rev-vdW-DF2": 8.2, "RPBE": null, "ωB97M-V on a cluster": 8.0}, "spread_in_decades": 0.7}, {"celsius": 600, "log10_per_second": {"r²SCAN+rVV10": 9.2, "CCSD(T) on a cluster": 8.7, "HSE06-D3(BJ)": 9.1, "rev-vdW-DF2": 9.0, "RPBE": null, "ωB97M-V on a cluster": 8.8}, "spread_in_decades": 0.5}, {"celsius": 800, "log10_per_second": {"r²SCAN+rVV10": 9.7, "CCSD(T) on a cluster": 9.2, "HSE06-D3(BJ)": 9.6, "rev-vdW-DF2": 9.5, "RPBE": null, "ωB97M-V on a cluster": 9.3}, "spread_in_decades": 0.5}, {"celsius": 1000, "log10_per_second": {"r²SCAN+rVV10": 10.0, "CCSD(T) on a cluster": 9.6, "HSE06-D3(BJ)": 9.9, "rev-vdW-DF2": 9.8, "RPBE": null, "ωB97M-V on a cluster": 9.7}, "spread_in_decades": 0.4}]}, {"of": "Backwards from the path's end over the saddle.", "rates": [{"celsius": 400, "log10_per_second": {"r²SCAN+rVV10": 0.2, "CCSD(T) on a cluster": -1.1, "HSE06-D3(BJ)": -0.5, "rev-vdW-DF2": 1.5, "RPBE": 2.8, "ωB97M-V on a cluster": -0.7}, "spread_in_decades": 2.6}, {"celsius": 600, "log10_per_second": {"r²SCAN+rVV10": 3.1, "CCSD(T) on a cluster": 2.0, "HSE06-D3(BJ)": 2.5, "rev-vdW-DF2": 4.1, "RPBE": 5.0, "ωB97M-V on a cluster": 2.4}, "spread_in_decades": 2.1}, {"celsius": 800, "log10_per_second": {"r²SCAN+rVV10": 4.9, "CCSD(T) on a cluster": 4.0, "HSE06-D3(BJ)": 4.4, "rev-vdW-DF2": 5.7, "RPBE": 6.5, "ωB97M-V on a cluster": 4.3}, "spread_in_decades": 1.7}, {"celsius": 1000, "log10_per_second": {"r²SCAN+rVV10": 6.1, "CCSD(T) on a cluster": 5.4, "HSE06-D3(BJ)": 5.7, "rev-vdW-DF2": 6.8, "RPBE": 7.4, "ωB97M-V on a cluster": 5.6}, "spread_in_decades": 1.4}]}]}, "states": {"about": "All of these are r²SCAN+rVV10's, unless a key names another method. An atom's number is its place in the cell, and a bonded neighbour is any atom within about 1.3 times the sum of the covalent radii, which at a saddle can be a mere contact. Energies count from the surface before the step, with any arriving gas far away. An imaginary wavenumber is from DFT's curvature along a direction that the optimiser's model gave, so its size is a lower limit. Stiff vibrations are the harmonic ones above 1300 cm⁻¹, of the atoms around the reacting bonds alone. Bader's charges are left out where their basins were doubtful, and on a slab with covalent bonds between like atoms, where their signs can mislead. Löwdin's are on another scale, and are too positive by the electrons that their orbitals miss, as their mean shows. A slab's gap and edges are those of the whole thin slab at its k-points, surface states and underside included, so they aren't the material's own. Those points omit Γ, so they can overstate even the slab's gap, and serve only to compare states. Where a molecule has no bound empty level, its LUMO is a state of its box. The dipole is the whole cell's, and is positive where its positive end is on top.", "in_order": [{"state": "the surface before the step", "is": "a minimum", "stiff_vibrations_per_cm": [2130, 2158], "bonded_neighbours_Å": {"Ge2": "Ge5 2.40, Si4 2.44, Si14 2.52", "Ge5": "Si3 2.38, Si17 2.38, Ge2 2.40"}, "loewdin_charges_e": {"Ge2": -0.13, "Ge5": 0.16, "mean of all atoms": 0.04}, "gap_eV": {"r²SCAN+rVV10": 1.15, "HSE06-D3(BJ)": 1.58}, "band_edges_from_the_vacuum_eV": {"r²SCAN+rVV10": {"highest_filled": -5.23, "lowest_empty": -4.08}, "HSE06-D3(BJ)": {"highest_filled": -5.43, "lowest_empty": -3.86}}, "dipole_e_Å": -0.05}, {"state": "the arriving gas", "is": "a molecule of SiHCl₃", "lengths_Å": {"Si83–Cl84": 2.03}, "stiff_vibrations_per_cm": [2303], "bonded_neighbours_Å": {"Si83": "H87 1.47, Cl86 2.03, Cl84 2.03, Cl85 2.03", "Cl84": "Si83 2.03"}, "loewdin_charges_e": {"Si83": 1.09, "Cl84": -0.22, "mean of all atoms": 0.07}, "homo_lumo_gap_eV": {"r²SCAN+rVV10": 7.45, "HSE06-D3(BJ)": 8.21}}, {"state": "the path's start", "is": "a minimum", "energy_eV": -0.37, "lengths_Å": {"Si83–Ge5": 3.87, "Cl84–Ge2": 3.13, "Si83–Cl84": 2.06}, "stiff_vibrations_per_cm": [2132, 2148, 2310], "bonded_neighbours_Å": {"Ge2": "Si4 2.38, Si14 2.39, Ge5 2.41", "Ge5": "Ge2 2.41, Si3 2.44, Si17 2.49", "Si83": "H87 1.46, Cl86 2.02, Cl85 2.03, Cl84 2.06", "Cl84": "Si83 2.06"}, "loewdin_charges_e": {"Ge2": 0.16, "Ge5": -0.19, "Si83": 1.06, "Cl84": -0.19, "mean of all atoms": 0.04}, "gap_eV": {"r²SCAN+rVV10": 1.3, "HSE06-D3(BJ)": 1.72}, "dipole_e_Å": 0.03}, {"state": "the saddle", "is": "a saddle", "energy_eV": 0.05, "lengths_Å": {"Si83–Ge5": 2.79, "Cl84–Ge2": 2.49, "Si83–Cl84": 2.23}, "angles_deg": {"Cl84–Si83–Ge5": 80, "Si83–Cl84–Ge2": 96}, "imaginary_wavenumber_per_cm": 71, "stiff_vibrations_per_cm": [2148, 2157, 2244], "bonded_neighbours_Å": {"Ge2": "Si14 2.37, Si4 2.37, Ge5 2.40, Cl84 2.49", "Ge5": "Si3 2.40, Si17 2.41, Si83 2.79, Ge2 2.40", "Si83": "H87 1.47, Cl86 2.06, Cl85 2.09, Cl84 2.23, Ge5 2.79", "Cl84": "Si83 2.23, Ge2 2.49"}, "loewdin_charges_e": {"Ge2": 0.2, "Ge5": -0.2, "Si83": 0.94, "Cl84": -0.12, "mean of all atoms": 0.04}, "gap_eV": {"r²SCAN+rVV10": 1.78, "HSE06-D3(BJ)": 2.22}, "dipole_e_Å": -0.38}, {"state": "the path's end", "is": "a minimum", "energy_eV": -1.63, "lengths_Å": {"Si83–Ge5": 2.4, "Cl84–Ge2": 2.2, "Si83–Cl84": 4.26}, "stiff_vibrations_per_cm": [2169, 2185, 2256], "bonded_neighbours_Å": {"Ge2": "Cl84 2.20, Si4 2.38, Si14 2.39, Ge5 2.42", "Ge5": "Si3 2.38, Si17 2.40, Si83 2.40, Ge2 2.42", "Si83": "H87 1.47, Cl85 2.05, Cl86 2.05, Ge5 2.40", "Cl84": "Ge2 2.20"}, "loewdin_charges_e": {"Ge2": 0.27, "Ge5": -0.12, "Si83": 0.82, "Cl84": -0.27, "mean of all atoms": 0.04}, "gap_eV": {"r²SCAN+rVV10": 2.04, "HSE06-D3(BJ)": 2.48}, "dipole_e_Å": -0.33}]}, "structures": {"about": "Positions in Å of the reacting groups and the atoms that hold them, with the vacuum along +z. The slab is periodic in its plane, so two bonded atoms may be printed a cell apart. The minima and saddles are r²SCAN+rVV10's.", "the path's start": "Ge2 4.04 1.72 14.56; Si3 7.67 1.40 14.88; Si4 1.92 2.76 14.83; Ge5 5.92 3.03 15.31; Si14 3.87 -0.04 12.96; Si17 5.73 4.02 13.04; Si83 4.18 1.72 18.51; Cl84 3.55 0.21 17.26; Cl85 3.18 1.52 20.26; Cl86 6.17 1.54 18.82; H87 3.86 3.01 17.89", "the saddle": "Ge2 3.91 1.59 14.59; Si3 7.65 1.37 14.88; Si4 1.86 2.75 14.84; Ge5 5.84 2.92 15.11; Si14 3.84 -0.11 12.93; Si17 5.79 4.11 13.01; Si83 4.93 2.73 17.75; Cl84 4.16 0.80 16.94; Cl85 4.10 2.30 19.62; Cl86 6.91 2.84 18.28; H87 4.14 3.93 17.42", "the path's end": "Ge2 3.81 1.42 14.85; Si3 7.72 1.35 14.91; Si4 1.84 2.76 14.89; Ge5 5.81 2.78 14.97; Si14 3.85 -0.04 12.95; Si17 5.77 4.12 12.98; Si83 5.78 3.88 17.11; Cl84 3.82 0.13 16.64; Cl85 4.07 3.43 18.14; Cl86 7.39 3.20 18.19; H87 5.87 5.35 17.08"}, "run_times": ["relaxations with the learned potential PET-MAD and D3(BJ) (82 atoms): 38 s on 8 vCPUs (Intel Xeon).", "search for the step's paths with the learned potential PET-MAD and D3(BJ) (87 atoms): 2,098 s on 16 vCPUs (AMD EPYC).", "r²SCAN+rVV10 relaxation in our DFT code, with the learned potential PET-MAD choosing the steps, 4 runs (82 to 87 atoms): 61 to 76 s each on 16 vCPUs (AMD EPYC).", "r²SCAN+rVV10 single point in our DFT code, with a search for lower electronic states, 7 runs (82 to 87 atoms): 71 to 113 s each on 16 vCPUs (AMD EPYC, Intel Xeon).", "r²SCAN+rVV10 relaxation of a molecule in our DFT code, with the learned potential PET-MAD choosing the steps (5 atoms): 15 s on 8 vCPUs (AMD EPYC).", "r²SCAN+rVV10 single point of a molecule in our DFT code, with a search for lower electronic states (5 atoms): 18 s on 8 vCPUs (AMD EPYC).", "r²SCAN+rVV10 search for saddles and their ends in our DFT code, with the learned potential PET-MAD choosing the steps (87 atoms): 736 s on 16 vCPUs (Intel Xeon).", "rev-vdW-DF2 single point of a molecule in our DFT code, with a search for lower electronic states (5 atoms): 12 s on 8 vCPUs (AMD EPYC).", "RPBE single point of a molecule in our DFT code, with a search for lower electronic states (5 atoms): 7 s on 8 vCPUs (AMD EPYC).", "HSE06-D3(BJ) single point of a molecule in our DFT code, with a search for lower electronic states (5 atoms): 16 s on 8 vCPUs (AMD EPYC).", "rev-vdW-DF2 single point in our DFT code, with a search for lower electronic states (82 atoms): 45 s on 16 vCPUs (AMD EPYC).", "RPBE single point in our DFT code, with a search for lower electronic states (82 atoms): 50 s on 16 vCPUs (Intel Xeon).", "HSE06-D3(BJ) single point in our DFT code, with a search for lower electronic states (82 atoms): 18 s on one H200.", "rev-vdW-DF2 single points on 3 structures in our DFT code, with a search for lower electronic states (87 atoms): 210 s on 16 vCPUs (AMD EPYC).", "RPBE single points on 3 structures in our DFT code, with a search for lower electronic states (87 atoms): 139 s on 16 vCPUs (AMD EPYC).", "HSE06-D3(BJ) single points on 3 structures in our DFT code, with a search for lower electronic states (87 atoms): 42 s on one H200.", "r²SCAN+rVV10 force constants by finite differences in our DFT code, 4 runs (82 to 87 atoms): 649 to 789 s each on 16 vCPUs (AMD EPYC, Intel Xeon).", "r²SCAN+rVV10 force constants by finite differences in our DFT code (5 atoms): 65 s on 8 vCPUs (AMD EPYC).", "single points of a molecule or a capped cluster in HSE06-D3(BJ), ωB97M-V, r²SCAN+rVV10, in a triple-zeta basis, in our DFT code, 5 runs (5 to 23 atoms): 5 to 46 s each on 8 vCPUs (AMD EPYC).", "CCSD(T) of a molecule or a capped cluster in a triple-zeta basis, with MP2 in a quadruple-zeta one, in our DFT code (18 atoms): 68 s on 16 vCPUs (AMD EPYC).", "CCSD(T) of a molecule or a capped cluster in a triple-zeta basis, with MP2 in a quadruple-zeta one, in our DFT code (5 atoms): 10 s on 8 vCPUs (AMD EPYC).", "CCSD(T) of a molecule or a capped cluster in a triple-zeta basis, with MP2 in a quadruple-zeta one, in our DFT code, 3 runs (23 atoms): 149 to 173 s each on 32 vCPUs (AMD EPYC)."]}